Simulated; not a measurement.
{"formula": "Fr2KMoF6", "space_group": "Fm-3m", "property": "magnetic ground state among collinear orders", "method": {"name": "r²SCAN+U (U = 2.7 eV on Mo)", "program": "dft", "known_error": "On oxides and halides with a U in our tests, it told rightly whether a magnet has a net moment or is an antiferromagnet in 158 of 184, missed measured ordered moments by 0.3 μB on average, and gave an order to 10 of 11 that really have none."}, "notes": ["The moments are spins alone, and a site's is that within a sphere whose radius is about 0.4 of its atom's shortest bond. That holds only a third to three quarters of a 4d or 5d ion's spin.", "The values with spin–orbit coupling rest on a further run, with no atom moved and the spins started along c. All the others leave it out.", "Nearly all the compounds of Fr from which the hull is built are copies of like elements' compounds, so a missing competing phase is likelier than usual.", "The gap in r²SCAN+U may be too narrow, but a U on Mo or W can also open a gap in a crystal that is really a metal."], "caution": "Some of these results are doubtful; see the notes after them.", "values": {"magnetic_order": "ferromagnetic", "kind_of_order_is_decided_in_this_method": false, "net_moment_μB_per_formula_unit": 3.0, "magnetisation_T": 0.17, "site_moments_μB": {"Mo": 1.75, "F": 0.03}, "with_spin_orbit": {"sizes_of_spin_moments_μB": {"Mo": 1.75}, "net_spin_moment_μB_per_formula_unit": 3.0}, "without_it_on_the_same_k_points": {"sizes_of_spin_moments_μB": {"Mo": 1.75}, "net_spin_moment_μB_per_formula_unit": 3.0}, "list_of_orders": [{"order": "spins opposed in 2/3 of the Mo–Mo pairs at 6.58 Å", "energy_meV_per_magnetic_atom": -0.2}, {"order": "spins opposed in half of the Mo–Mo pairs at 6.58 Å", "energy_meV_per_magnetic_atom": -0.1}, {"order": "parallel spins", "energy_meV_per_magnetic_atom": 0}, {"order": "no moments", "energy_meV_per_magnetic_atom": 3883}]}, "structure": {"cell": {"a": 9.303}, "sites": [["Fr", "8c", 0.25, 0.25, 0.25], ["K", "4a", 0, 0, 0], ["Mo", "4b", 0.5, 0.5, 0.5], ["F", "24e", 0.2773, 0, 0]], "relaxed_in": "r²SCAN+U (U = 2.7 eV on Mo)", "starting_structure": "a guess, made by putting other elements into another crystal's structure, with its cell estimated from like compounds, by learned potentials and a fit to DFT's volumes"}, "ground_state": {"method": "r²SCAN+U", "program": "dft", "energy_above_hull_meV_per_atom": 0}, "notes_on_the_results": {"notes": ["By their coarse meshes of k-points, the list's energies can be several meV off.", "The lowest orders that were compared lie within 1 meV per magnetic atom of each other, so in this method the crystal would order only below about 10 K, if at all, unless other pairs of spins couple more strongly.", "The magnetic order is undecided, since the lowest states are too close to rank with confidence. One of them has opposed spins and no net moment, and the values are for another.", "No state is clearly lower than this one, of those found from four collinear starts. The list's distances and energies, per Mo, are from rougher runs with fewer k-points, on the structure relaxed from parallel spins. With the full k-points, and relaxed only where that promised a gain, the best other state lies 0.2 meV per Mo lower. That is so slight that parallel spins are shown by convention. The gap depends on the order: in r²SCAN+U and on the same k-points, another state, with opposed spins and no net moment, has a gap that is 0.08 eV wider. In the list, the state at +3883 is a metal."]}}